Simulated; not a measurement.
{"formula": "CuAu3Zn", "space_group": "C2/c", "property": "Bader charges", "method": {"name": "r²SCAN, with Bader's analysis of the density", "program": "our DFT code", "known_error": "In our tests on over 100 crystals, our DFT code's and VASP's mean charges of an element differed by 0.01 e in the median, and by about 0.3 e at most, in perchlorates, where our DFT code's match a calculation with all the electrons."}, "notes": ["Sites are numbered by element in the order of the structure's list, and are given only where an element's atoms differ by 0.05 e or more.", "A Bader charge is not an oxidation state: in a salt it's usually smaller, and in an alloy it also counts how the atoms share the space.", "Our own script averages the atoms' charges, and gives any maximum of the density on a bond between two like atoms of a non-metal or metalloid to those atoms.", "Electrons between the atoms, as in an electride, count as an atom's unless the density has a maximum there.", "The values leave out spin–orbit coupling."], "values": {"mean_charges_e": {"Cu": 0.36, "Au": -0.34, "Zn": 0.67}, "charges_of_unlike_sites_e": {"Au1": -0.29, "Au2": -0.46, "Au3": -0.28}, "mean_basin_volumes_Å3": {"Cu": 11.2, "Au": 18.6, "Zn": 10.9}}, "structure": {"cell": {"a": 4.57, "b": 15.117, "c": 4.572, "beta": 99.71}, "sites": [["Cu", "4e", 0, 0.152, 0.25], ["Au", "4e", 0, 0.5595, 0.25], ["Au", "4e", 0, 0.7503, 0.25], ["Au", "4e", 0, 0.9413, 0.25], ["Zn", "4e", 0, 0.3468, 0.25]], "relaxed_in": "r²SCAN", "starting_structure": "a calculated one from the Alexandria database"}, "ground_state": {"method": "r²SCAN", "program": "our DFT code", "energy_above_hull_meV_per_atom": 3, "magnetic_order": "none"}, "run_times": {"this_property": ["Our DFT code, r²SCAN single point with Bader charges (10 atoms, 600 k-points): 13 s on 16 vCPUs (AMD EPYC)."]}}